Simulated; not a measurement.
{"subject": "Segregation of Ru in place of Al to the Σ5 (210)[001] symmetric tilt boundary of NiAl (CsCl type)", "series": ["Guests in place of Al at the Σ5 (210)[001] symmetric tilt boundary of NiAl (CsCl type), in which the guest changes", "Ru in place of Al at the grain boundaries of NiAl (CsCl type), in which the boundary changes"], "method": "Plane-wave PAW r²SCAN, at a cutoff of 480 eV, with no spin–orbit coupling, zero-point energy or entropy. The periodic cell has 176 sites and one guest for every 0.73 nm² of the boundary, 8.6 Å from its images. Its size is fixed, and its second boundary, whose atoms are held, is 14.4 Å away. The learned potential PET-MAD proposed forms at the boundary from 42 starts. r²SCAN relaxed 6 of those forms, mostly the likeliest to be lowest. The perfect crystal, in a cell of 128 sites, was searched likewise. Throughout, the perfect crystal included, the guest replaces one Al atom. It may prefer another sort of site, which isn't compared here. A guest beside a vacancy wasn't tried, and a large one may lie lower there. Relaxations ran to 0.015 eV/Å, looser than the program's default, on 5 k-points with a Gaussian smearing of 0.25 eV. Each energy is a single point on 27 k-points, at a smearing of 0.15 eV, with a search for lower electronic states, extrapolated to no smearing. In those the program solves a few k-points and interpolates to the rest, which isn't its default, and the search's trials take a coarser mesh. The other cells' meshes are about as dense. The other methods are such single points on r²SCAN's lowest structures, scaled to their own volume of NiAl: PBEsol (360 eV, lengths × 0.9993) and RPBE (360 eV, lengths × 1.0186). Neighbours are an element's atoms up to 1.25 times as far as its nearest. A segregation energy is a form's energy less that of the guest's lowest form in the perfect crystal, so a negative one means that the boundary binds it. Whether the guest would dissolve or precipitate isn't tested.", "known_errors": "In our tests on 6 cases in conducting compounds, twice the area moved the lowest segregation energy by 0.03 eV on average (3% of the mean size, and at most 0.05 eV), and the change in the work of separation by 0.02 eV on average (2% of the mean size, and at most 0.03 eV). Harder searches on other potentials found a form over 0.05 eV lower, in the bulk or at the boundary, in 1 of 20 random cases, and on the faces in 1 of 20. The wider cells were of NiAl, RuAl and TiN, the searches were in those, ZrN and TaN, and neither had a silicide or an antisite.", "lab_check": "Too few measurements could be compared to pass or fail our segregation energies in conducting compounds. Against the only one, a loosely measured free energy in NiAl, r²SCAN bound the guest too strongly, by 438% of the measured size.", "clean_boundary": {"method": "r²SCAN", "crystal": "CsCl type", "sigma": 5, "disorientation_deg": 36.87, "energy_J_m2": 1.189, "excess_volume_A": 0.34, "work_of_separation_J_m2": 3.28, "roomiest_hole_radius_A": 1.98, "roomiest_hole_radius_in_the_bulk_A": 1.6, "repeat_in_coincidence_cells": 1, "found_by": "A search of 932 trials on interatomic potentials, ranked by the learned PET-MAD, varied the grains' slide, the boundary's number of atoms and its repeat, at the crystal's composition. r²SCAN relaxed the lowest candidates, and this is the lowest of those that ended soundly, or the simplest that ties with it."}, "in_the_perfect_crystal": [{"form": "in place of Al", "r²SCAN": {"site_without_the_guest": {"neighbours": "8 Ni at a mean 2.48 Å and 6 Al at a mean 2.86 Å", "Voronoi_volume_A3": 11.7}, "guest_to_neighbours_A": {"Ni": [2.56, 2.56, 2.56, 2.56, 2.56, 2.56, 2.56, 2.56], "Al": [2.78, 2.78, 2.78, 2.79, 2.79, 2.79]}, "guest_Voronoi_volume_A3": 12.3, "largest_move_of_the_host_A": 0.08, "guest_Bader_charge_e": -0.86, "guest_Hirshfeld_moment_muB": 0.0}, "PBEsol": {"guest_Hirshfeld_moment_muB": 0.0}, "RPBE": {"guest_Hirshfeld_moment_muB": 0.0}}], "at_the_boundary": [{"form": "in place of Al, 0.8 Å from the plane", "such_places_per_nm2": 5.45, "r²SCAN": {"site_without_the_guest": {"neighbours": "6 Ni at a mean 2.48 Å and 8 Al at a mean 2.97 Å", "Voronoi_volume_A3": 13.6}, "guest_off_that_site_A": 0.54, "guest_to_neighbours_A": {"Al": [2.6, 2.6, 2.62, 2.62, 2.79, 2.79], "Ni": [2.61, 2.61, 2.65, 2.65, 2.95, 2.95, 3.06, 3.18]}, "guest_Voronoi_volume_A3": 13.7, "largest_move_of_the_host_A": 0.14, "guest_Bader_charge_e": -1.67, "guest_Hirshfeld_moment_muB": 0.0, "segregation_energy_eV": -1.26}, "PBEsol": {"guest_Hirshfeld_moment_muB": 0.0}, "RPBE": {"guest_Hirshfeld_moment_muB": 0.0}}, {"form": "in place of Al, 1.9 Å from the plane", "such_places_per_nm2": 5.45, "r²SCAN": {"site_without_the_guest": {"neighbours": "7 Ni at a mean 2.51 Å and 7 Al at a mean 2.95 Å", "Voronoi_volume_A3": 13.3}, "guest_off_that_site_A": 0.39, "guest_to_neighbours_A": {"Ni": [2.54, 2.54, 2.61, 2.62, 2.62, 2.81, 2.81], "Al": [2.58, 2.64, 2.64, 2.76, 2.76, 3.21]}, "guest_Voronoi_volume_A3": 13.3, "largest_move_of_the_host_A": 0.17, "guest_Bader_charge_e": -1.44, "guest_Hirshfeld_moment_muB": 0.0, "segregation_energy_eV": -0.9}}, {"form": "in place of Al, 0.8 Å from the plane (the roomiest site)", "such_places_per_nm2": 5.45, "r²SCAN": {"site_without_the_guest": {"neighbours": "6 Ni at a mean 2.47 Å and 8 Al at a mean 3.08 Å", "Voronoi_volume_A3": 13.7}, "guest_off_that_site_A": 0.31, "guest_to_neighbours_A": {"Ni": [2.37, 2.61, 2.61, 2.62, 2.62, 2.8], "Al": [2.63, 2.68, 2.68, 2.76, 2.77, 3.11]}, "guest_Voronoi_volume_A3": 13.7, "largest_move_of_the_host_A": 0.18, "guest_Bader_charge_e": -1.36, "guest_Hirshfeld_moment_muB": 0.0, "segregation_energy_eV": -0.79}}, {"form": "in place of Al, 3.4 Å from the plane (the tightest site)", "such_places_per_nm2": 5.45, "r²SCAN": {"site_without_the_guest": {"neighbours": "8 Ni at a mean 2.46 Å and 6 Al at a mean 2.87 Å", "Voronoi_volume_A3": 11.5}, "guest_to_neighbours_A": {"Ni": [2.43, 2.43, 2.56, 2.56, 2.57, 2.57, 2.57, 2.58], "Al": [2.68, 2.68, 2.81, 2.81, 2.86, 2.98]}, "guest_Voronoi_volume_A3": 12.1, "largest_move_of_the_host_A": 0.13, "guest_Bader_charge_e": -0.85, "guest_Hirshfeld_moment_muB": 0.0, "segregation_energy_eV": -0.08}}, {"form": "in place of Al, 2.1 Å from the plane", "such_places_per_nm2": 5.45, "r²SCAN": {"site_without_the_guest": {"neighbours": "8 Ni at a mean 2.46 Å and 7 Al at a mean 3.09 Å", "Voronoi_volume_A3": 11.9}, "guest_to_neighbours_A": {"Ni": [2.44, 2.44, 2.49, 2.49, 2.55, 2.55, 2.57, 2.57], "Al": [2.74, 2.74, 2.76, 2.95, 3.09]}, "guest_Voronoi_volume_A3": 12.3, "largest_move_of_the_host_A": 0.13, "guest_Bader_charge_e": -0.54, "guest_Hirshfeld_moment_muB": 1.07, "segregation_energy_eV": 0.07}}, {"form": "in place of Al, 3.5 Å from the plane", "such_places_per_nm2": 5.45, "r²SCAN": {"site_without_the_guest": {"neighbours": "8 Ni at a mean 2.46 Å and 6 Al at a mean 2.88 Å", "Voronoi_volume_A3": 11.5}, "guest_to_neighbours_A": {"Ni": [2.49, 2.49, 2.54, 2.54, 2.55, 2.55, 2.56, 2.56], "Al": [2.72, 2.74, 2.81, 2.82, 2.83, 2.93]}, "guest_Voronoi_volume_A3": 12.1, "largest_move_of_the_host_A": 0.13, "guest_Bader_charge_e": -0.84, "guest_Hirshfeld_moment_muB": 0.0, "segregation_energy_eV": 0.12}}], "lowest_form": {"segregation_energy_eV": {"r²SCAN": -1.26, "PBEsol": -1.08, "RPBE": -1.06}, "agreement": "The methods agree on the sign. In r²SCAN, PBEsol and RPBE the boundary binds the guest. They span 0.20 eV, or 16% of the largest."}, "cohesion": {"method": "The cell is parted at the weakest cut that was found for the clean boundary (others may be as weak) by 13 Å of vacuum, with a dipole correction, and relaxed. The change in the work of separation is the guest's energy on the faces less that in its lowest form at the boundary (Rice and Wang's measure), so a positive one strengthens it and a negative one embrittles it. This is ideal brittle parting, with no plasticity, and it matters only as far as the guest gathers there. r²SCAN relaxed 5 of the potential's forms on the faces.", "lab_check": "Too few measurements could be compared to pass or fail our changes to cohesion in conducting compounds. r²SCAN had the right sign for 0 of 2 guests that mechanical tests find to strengthen NiAl's boundaries, or for 2 of 2 with the guest left where the cut finds it. No other compound was checked.", "doubts": ["Some of these results are doubtful; see the notes after them."], "with_the_guest_in_its_lowest_form_on_or_just_under_either_face": {"form": "in place of Al, 2.5 Å beneath the outermost plane of a face that ends in Al", "r²SCAN": {"site_without_the_guest": {"neighbours": "8 Ni at a mean 2.48 Å and 6 Al at a mean 2.84 Å", "Voronoi_volume_A3": 11.7}, "guest_to_neighbours_A": {"Ni": [2.51, 2.51, 2.55, 2.56, 2.56, 2.56, 2.64, 2.65], "Al": [2.57, 2.65, 2.73, 2.74, 2.91, 2.91]}, "guest_Voronoi_volume_A3": 12.2, "largest_move_of_the_host_A": 0.2, "guest_Bader_charge_e": -0.97, "guest_Hirshfeld_moment_muB": 0.0, "change_in_work_function_eV": -0.02, "segregation_energy_eV": -0.33}, "PBEsol": {"guest_Hirshfeld_moment_muB": 0.0}, "RPBE": {"guest_Hirshfeld_moment_muB": 0.0}, "change_in_work_of_separation_eV_per_guest": {"r²SCAN": 0.93, "PBEsol": 0.77, "RPBE": 0.76}, "at_this_coverage": {"r²SCAN": {"J_m2": 0.2, "percent_of_the_clean_work": 6.2}}, "agreement": "The methods agree on the sign. In r²SCAN, PBEsol and RPBE it raises the work of separation of the boundary. They span 0.17 eV, or 18% of the largest."}, "with_the_guest_left_where_that_cut_finds_it": {"form": "in place of Al, 0.4 Å beneath the outermost plane of a face that ends in Al and Ni, though open to the vacuum", "r²SCAN": {"site_without_the_guest": {"neighbours": "6 Ni at a mean 2.48 Å and 4 Al at a mean 2.88 Å"}, "guest_to_neighbours_A": {"Ni": [2.48, 2.48, 2.53, 2.53, 2.56, 2.56], "Al": [2.8, 2.8, 2.83, 2.94]}, "largest_move_of_the_host_A": 0.14, "guest_Bader_charge_e": -0.32, "guest_Hirshfeld_moment_muB": 1.65, "change_in_work_function_eV": 0.01, "segregation_energy_eV": 0.11}, "PBEsol": {"guest_Hirshfeld_moment_muB": 0.0}, "RPBE": {"guest_Hirshfeld_moment_muB": 0.98}, "change_in_work_of_separation_eV_per_guest": {"r²SCAN": 1.37, "PBEsol": 1.5, "RPBE": 1.38}, "at_this_coverage": {"r²SCAN": {"J_m2": 0.3, "percent_of_the_clean_work": 9.1}}, "agreement": "The methods agree on the sign. In r²SCAN, PBEsol and RPBE it raises the work of this parting, which isn't the easiest. They span 0.13 eV, or 9% of the largest."}, "notes_on_the_results": {"doubts": ["In r²SCAN, on the faces, the cell without the guest is magnetic, which may be an artefact."]}}, "structure": {"about": "The lowest form at the boundary, relaxed in r²SCAN, in Å, from the guest outwards. The boundary is normal to z.", "cell": [[5.728, 6.404, 0.0], [-5.728, 6.404, 0.0], [0.0, 0.0, 28.848]], "atoms": "Ru 0.00 0.00 0.00; Al -1.44 0.66 2.07; Al 1.44 0.66 2.07; Ni 1.42 2.18 -0.15; Ni -1.42 2.18 -0.15; Al 1.40 -2.01 0.93; Al -1.40 -2.01 0.93; Ni -1.39 -1.73 -1.44; Ni 1.40 -1.73 -1.44; Al -2.74 0.14 -0.52; Al 2.74 0.14 -0.52; Ni -1.37 0.84 -2.47; Ni 1.37 0.84 -2.47; Ni 0.00 -1.22 2.81; Ni 0.00 2.61 1.81; Al 0.00 -1.04 -3.24; Al 0.00 2.81 -1.93; Al 0.00 -3.67 -1.92; Ni 0.00 -3.83 1.81; Ni 2.86 -1.25 2.87; Ni -2.86 -1.25 2.87; Ni 2.90 2.62 1.81; Ni -2.90 2.62 1.82; Ni 0.00 1.26 4.13; Al -2.84 -1.05 -3.23; Al 2.84 -1.05 -3.23; Al -2.87 2.79 -1.92; Al 2.87 2.79 -1.92; Ni -1.44 -4.39 -0.13; Ni 1.45 -4.39 -0.13; Al 0.00 1.52 -4.46; Al -1.44 4.41 0.98; Al 1.44 4.41 0.98; Al -4.29 0.64 2.11; Al 4.29 0.64 2.11; Al -1.42 -3.16 3.60; Al 1.42 -3.16 3.61; Ni -4.26 0.81 -2.50; Ni 4.26 0.81 -2.50; Al -1.42 -0.63 4.79; Al 1.42 -0.63 4.79; Al 1.44 3.23 3.60; Al -1.44 3.23 3.60; Ni -1.42 -2.99 -3.84; Ni 1.43 -2.99 -3.85; Ni 1.46 4.72 -1.38; Ni -1.46 4.72 -1.38; Ni -2.85 1.25 4.12; Ni 2.85 1.25 4.12; Ni -1.42 -0.39 -5.13; Ni 1.43 -0.39 -5.13; Ni -1.43 3.44 -3.84; Ni 1.43 3.44 -3.84; Al -2.84 1.50 -4.44; Al 2.84 1.50 -4.44; Ni 0.00 5.15 2.87; Ni 0.00 -2.54 5.51; Al 0.00 -2.33 -5.77; Al 0.00 5.36 -3.21; Al 0.00 -6.29 -0.53; Al -4.29 -0.63 4.80; Al 4.29 -0.63 4.80; Al -1.43 1.93 6.09; Al 1.43 1.93 6.09; Ni 0.00 -5.15 4.14; Al 0.00 -4.91 -4.45; Ni -4.28 -0.39 -5.10; Ni 4.29 -0.39 -5.10; Ni -2.85 -2.53 5.48; Ni 2.86 -2.53 5.48; Ni 0.00 0.02 6.71; Ni 0.00 3.88 5.48; Al -2.86 -2.33 -5.77; Al 2.87 -2.33 -5.77; Ni -1.43 2.16 -6.39; Ni 1.44 2.16 -6.39; Al 0.00 0.22 -7.04; Al 0.00 4.08 -5.77; Ni -2.85 0.03 6.70; Ni 2.86 0.03 6.70; Al -2.86 0.22 -7.03; Al 2.87 0.22 -7.03; Al -1.43 -4.47 6.09; Al 1.44 -4.47 6.09; Al -1.43 -1.91 7.39; Al 1.44 -1.91 7.39; Ni -1.43 -4.25 -6.37; Ni 1.44 -4.25 -6.37; Ni -1.43 -1.71 -7.71; Ni 1.44 -1.71 -7.71; Ni 0.00 2.56 8.02; Al -1.43 4.50 7.39; Al 1.44 4.50 7.39; Al 0.00 2.79 -8.33; Al -1.43 0.64 8.65; Al 1.43 0.64 8.65; Ni -2.86 2.56 8.03; Ni 2.86 2.56 8.02; Ni 0.00 -3.86 8.04; Al 0.00 -3.62 -8.32; Ni -1.43 0.85 -8.94; Ni 1.44 0.85 -8.94; Ni -1.43 4.69 -7.72; Ni 1.43 4.69 -7.72; Al -2.86 2.79 -8.33; Al 2.87 2.79 -8.33; Ni 0.00 -6.38 6.71; Al 0.00 -6.18 -7.02; Ni 0.00 -1.30 9.31; Al -4.29 0.63 8.65; Al 4.29 0.63 8.65; Al 0.00 -1.05 -9.62; Ni -2.86 -1.30 9.31; Ni 2.87 -1.30 9.31; Ni -4.30 0.85 -8.93; Ni 4.30 0.85 -8.93; Al -2.86 -1.05 -9.62; Al 2.87 -1.05 -9.62; Al -1.43 3.20 9.96; Al 1.43 3.20 9.96; Al -1.43 -3.20 9.96; Al 1.44 -3.20 9.96; Ni 0.00 5.11 9.30; Ni 0.00 1.29 10.60; Ni -1.43 -2.93 -10.27; Ni 1.44 -2.93 -10.27; Al 0.00 1.49 -10.81; Ni -1.43 3.47 -10.28; Ni 1.44 3.47 -10.28; Al 0.00 5.35 -9.62; Ni -2.86 1.28 10.59; Ni 2.87 1.28 10.59; Al -2.86 1.50 -10.81; Al 2.87 1.50 -10.81; Al -1.43 -0.64 11.19; Al 1.44 -0.64 11.19; Ni -1.43 -0.43 -11.56; Ni 1.44 -0.43 -11.56; Ni 0.00 -5.12 10.59; Al 0.00 -4.91 -10.81; Al -4.29 -0.65 11.19; Al 4.30 -0.65 11.19; Ni 0.00 -2.53 11.90; Ni -4.29 -0.43 -11.57; Ni 4.30 -0.43 -11.57; Ni -2.86 -2.53 11.90; Ni 2.87 -2.53 11.90; Ni 0.00 3.87 11.90; Al 0.00 -2.32 -12.31; Al -1.43 1.93 12.52; Al 1.44 1.93 12.52; Al -2.86 -2.32 -12.31; Al 2.87 -2.32 -12.31; Ni -1.43 2.13 -12.60; Ni 1.44 2.13 -12.60; Al 0.00 4.08 -12.31; Ni 0.00 0.00 13.03; Ni -2.86 0.00 13.03; Ni 2.87 0.00 13.03; Al -1.43 -4.48 12.52; Al 1.44 -4.48 12.52; Ni -1.43 -4.27 -12.60; Ni 1.44 -4.27 -12.60; Al 0.00 0.35 -13.46; Al -2.86 0.35 -13.46; Al 2.87 0.35 -13.46; Al -1.43 -1.82 13.90; Al 1.44 -1.82 13.90; Ni -5.72 0.00 13.03; Ni 0.00 2.68 14.30; Al -1.43 4.59 13.90; Al 1.44 4.59 13.90; Al 0.00 -6.05 -13.46; Ni 0.00 -3.73 14.30; Ni -2.86 2.68 14.30; Ni 2.87 2.68 14.30"}, "run_times": ["relaxations with the learned potential PET-MAD, which propose the guest's sites, 3 runs (128 to 176 atoms): 64 to 167 s each on 16 vCPUs (AMD EPYC).", "r²SCAN relaxation, 10 runs (128 to 176 atoms): 86 to 480 s each on 8 vCPUs (AMD EPYC, AMD EPYC 9755, Intel Xeon 6975P-C, Intel Xeon Platinum 8488C).", "r²SCAN single point, with a search for lower electronic states, in the DFT code, 2 runs (128 to 176 atoms): 30 to 138 s each on one H200.", "r²SCAN single point, with a search for lower electronic states, in the DFT code, 2 runs (128 to 176 atoms): 396 to 771 s each on 16 vCPUs (AMD EPYC).", "PBEsol stresses of the perfect crystal, for its lattice, in the DFT code (2 atoms): 5 s on 16 vCPUs (AMD EPYC).", "PBEsol single point, with a search for lower electronic states, in the DFT code, 2 runs (128 to 176 atoms): 21 to 26 s each on one H200.", "PBEsol single point, with a search for lower electronic states, in the DFT code (128 atoms): 56 s on 16 vCPUs (AMD EPYC).", "RPBE stresses of the perfect crystal, for its lattice, in the DFT code (2 atoms): 7 s on 16 vCPUs (AMD EPYC).", "RPBE single point, with a search for lower electronic states, in the DFT code, 4 runs (128 to 176 atoms): 24 to 41 s each on one H100.", "RPBE single point, with a search for lower electronic states, in the DFT code (128 atoms): 88 s on 16 vCPUs (AMD EPYC).", "r²SCAN single point, with a search for lower electronic states, in the DFT code, 10 runs (176 atoms): 51 to 140 s each on one H100.", "r²SCAN relaxation, 9 runs (176 atoms): 12 to 45 s each on one H100.", "PBEsol single point, with a search for lower electronic states, in the DFT code, 4 runs (176 atoms): 26 to 49 s each on one H100.", "RPBE single point, with a search for lower electronic states, in the DFT code, 2 runs (176 atoms): 21 to 34 s each on one H200."]}